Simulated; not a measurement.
{"formula": "Ag2GaSn", "space_group": "P4/mmm", "property": "electric field gradients and quadrupole couplings", "method": {"name": "r²SCAN", "program": "dft", "known_error": "In our tests on 74 crystals, 83 quadrupole couplings of various elements lay typically 10% from the measured ones, and within 25% four times in five, though small ones can be far off."}, "notes": ["Spin–orbit coupling is left out, which can move the gradients at and beside Sn. In our tests it moved some heavy elements' by next to nothing, and Bi's in Bi₂Se₃ by over half.", "The remaining notes are on the crystal's structure and ground state.", "r²SCAN puts grey tin, the reference for Sn, about 0.1 eV per atom too far below white tin, the metal (against the real difference in Mehl et al., arXiv:2010.07168). So a metal's formation energy can be about 0.1 eV too high for each Sn atom, as our fit to measured intermetallics also finds, with a wide scatter. That changes its energy above the hull only where elemental Sn is a competing phase."], "caution": "Some of these results are doubtful; see the notes after them.", "structure": {"cell": {"a": 4.205, "c": 4.379}, "sites": [["Ag", "2e", 0, 0.5, 0.5], ["Ga", "1a", 0, 0, 0], ["Sn", "1c", 0.5, 0.5, 0]], "relaxed_in": "r²SCAN", "starting_structure": "a calculated one from the Alexandria database"}, "values": {"sites": null}, "ground_state": {"method": "r²SCAN", "program": "dft", "energy_above_hull_meV_per_atom": 143, "magnetic_order": "none"}, "notes_on_the_results": {"notes": ["The gradients are for atoms at rest. Vzz is the tensor's principal value of largest size, in 10²¹ V/m², and η its asymmetry. C_Q is the size of eQVzz/h, for ⁶⁹Ga, which has spin 3/2 and Q = +171 mb (Stone, IAEA, INDC(NDS)-0833, 2021). None is given as a value, since a gradient at Ga didn't settle.", "The gradient at Ga didn't settle, since its Vzz of about +0.58 changes by 0.16 on a coarser mesh of k-points.", "Vzz at other sites: Ag +0.03, Sn −0.71. Vzz at Sn is unsure, since it changes much with the k-points.", "At another element's site that isn't called unsure, a coarser mesh of k-points may change the gradient by up to a quarter, or by 0.04 × 10²¹ V/m² where it is small."]}, "run_times": {"this_property": ["r²SCAN single point with electric field gradients (4 atoms, 12,996 k-points): 26 s on 16 vCPUs (Intel Xeon).", "r²SCAN single point with electric field gradients (4 atoms, 5,096 k-points): 28 s on 4 vCPUs (Intel Xeon).", "Together these used 8.8 vCPU-minutes."]}}